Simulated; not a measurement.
{"material": "amorphous Si₅₀Al₃₄P₁₆ oxide", "family": "silicate glasses and oxynitrides", "design": {"base": "Si", "second": "Al", "second_percent": 34, "third": "P", "third_percent": 16, "fourth": null, "fourth_percent": 0, "nitrogen": 0}, "nominal_atomic_percent": {"Al": 11.68, "O": 65.64, "P": 5.5, "Si": 17.18}, "method": "One cell of this glass, which learned potentials quenched from the melt and DFT then relaxed. One cell's values scatter about the glass's. Springs kept the hot anions from pairing. So fast a quench leaves more disorder than a real glass has, and the composition may really crystallise or unmix. VASP then calculated the cells in r²SCAN+rVV10 at one k-point, without spin. A cell counts as relaxed if no force is over 0.15 eV/Å. A learned potential proposes how the ions follow a strain or a field, and directions in which it slides are pinned. That can leave one cell's modulus a fifth too high. The moduli are Voigt's averages, an upper bound. Neighbours are counted within 1.32 times the cation's usual distance to its three nearest anions, and their means are over the cations. The mean bond length averages each kind of bond's median. The formation energy is from the elements' crystals and molecules, whose runs had their own cutoff and k-meshes, with no correction. The electrons' responses are plain r²SCAN's. The spectrum is of independent electrons on a finer mesh, with the empty bands raised by HSE06's shift. Tauc's line is fitted where α is 30,000 to 200,000 per cm, and no gap is given where it ends well below the cells' lowest transitions. The index is at 633 nm, from ε∞ in a finite field, with that spectrum's dispersion.", "check_against_measurements": {"summary": "Against measurements on dense films and bulk glasses of oxides and oxynitrides, this method's mean error, and its root-mean-square error in a change, were: density 1% low and 5% (45 cases); Young's modulus 18% low and 21% (29 cases); index 1% high and 3% (34 cases); dielectric constant κ 3% low and 37% (76 cases); Tauc gap 13% low and 23% (31 cases, and 1 with no value). Over amorphous materials of all sorts, they were 1% high and 2% for 50 bond lengths, and 1% high and 13% for 53 coordination numbers. No formation energy or thermal conductivity was compared.", "properties": {"density": {"bar": "met", "least_change_taken_as_resolved": "12%"}, "Young's modulus": {"bar": "missed, with an error in a change of 21% (23% among films), against a bar of 11% and 64% for predicting no change", "least_change_taken_as_resolved": "26%"}, "refractive index": {"bar": "missed, with an error in a change of 4.1% among films, against a bar of 3.5% and 19% for predicting no change", "least_change_taken_as_resolved": "7%"}, "dielectric constant κ": {"bar": "missed, with an error in a change of 37% (45% among films), against a bar of 15% and 90% for predicting no change", "least_change_taken_as_resolved": "57%"}, "Tauc gap": {"bar": "missed, with an error in a change of 23%, against a bar of 9% and 39% for predicting no change", "least_change_taken_as_resolved": "26%"}, "mean bond length": {"bar": "missed, with an error in a change of 2.7% among films, against a bar of 2% and 22% for predicting no change", "least_change_taken_as_resolved": "4%"}, "mean coordination number": {"bar": "missed, with an error in a change of 13% (15% among films), against a bar of 10% and 69% for predicting no change", "least_change_taken_as_resolved": "17%"}}}, "atoms_in_the_cell": {"Al": 11, "O": 63, "P": 5, "Si": 17}, "density_g_per_cm3": 2.556, "youngs_modulus_gpa": 88.377, "mean_coordination": 4.152, "mean_bond_length_angstrom": 1.664, "formation_energy_ev_per_atom": -2.896, "static_dielectric_constant": 5.166, "refractive_index": 1.537, "tauc_gap_ev": 6.772, "bulk_modulus_gpa": 66.929, "shear_modulus_gpa": 34.524, "electronic_dielectric_constant": 2.335, "hse06_gap_between_levels_at_gamma_ev": 6.098, "failures": [], "structure_from_the_learned_potential": {"cubic_cell_side_angstrom": 10.787, "positions_angstrom": {"Al": [[3.887, 4.176, 5.053], [2.585, 1.543, 1.266], [2.514, 4.79, 0.858], [2.076, 6.461, 9.312], [3.333, 8.653, 8.205], [7.112, 6.396, 8.842], [7.224, 6.928, 1.143], [2.282, 9.254, 5.131], [6.592, 5.348, 6.633], [2.203, 6.477, 6.258], [8.655, 3.576, 8.034]], "O": [[0.479, 6.434, 6.133], [3.283, 9.358, 3.777], [7.728, 1.942, 7.841], [5.179, 1.14, 7.714], [9.735, 8.364, 7.617], [3.502, 7.516, 9.73], [2.968, 10.302, 8.508], [6.969, 0.42, 5.27], [2.885, 8.161, 6.492], [9.369, 10.277, 5.859], [7.283, 9.142, 6.862], [1.791, 2.205, 2.69], [7.732, 1.497, 1.544], [1.367, 7.889, 8.582], [6.905, 10.626, 8.891], [5.676, 9.749, 3.003], [6.645, 6.068, 2.599], [5.782, 7.362, 0.331], [5.564, 3.09, 1.039], [6.181, 2.164, 9.74], [1.174, 4.712, 2.162], [1.505, 5.31, 10.366], [0.463, 7.438, 1.534], [1.388, 0.9, 0.202], [9.518, 3.588, 6.555], [7.788, 5.938, 10.443], [3.203, 3.184, 0.644], [8.215, 10.561, 3.48], [7.279, 3.719, 2.941], [9.615, 1.22, 10.464], [0.739, 1.969, 6.064], [7.766, 6.693, 7.117], [2.898, 5.531, 5.041], [5.463, 6.236, 8.051], [2.706, 1.904, 7.532], [9.681, 4.468, 9.179], [10.021, 7.85, 10.107], [10.149, 2.659, 1.845], [4.459, 4.094, 9.354], [6.997, 5.237, 4.937], [3.073, 2.596, 5.21], [9.142, 1.714, 4.76], [3.642, 6.049, 1.149], [5.027, 4.376, 3.709], [5.104, 9.041, 8.022], [0.122, 10.154, 9.182], [7.232, 4.571, 8.084], [10.395, 9.868, 0.971], [0.796, 8.517, 4.632], [2.864, 5.668, 7.849], [9.067, 7.714, 5.156], [7.209, 8.201, 9.155], [10.41, 6.234, 3.632], [9.733, 5.362, 1.141], [4.895, 4.372, 6.589], [8.572, 7.943, 1.512], [3.862, 1.507, 9.931], [0.028, 3.579, 4.198], [5.909, 1.53, 3.234], [3.817, 8.724, 1.298], [3.764, 0.448, 1.86], [8.294, 3.46, 0.2], [2.392, 0.178, 5.726]], "P": [[2.245, 1.64, 6.055], [8.539, 0.284, 4.954], [6.568, 9.207, 8.235], [6.512, 1.35, 8.515], [6.457, 4.903, 3.546]], "Si": [[4.653, 2.867, 10.472], [10.704, 8.592, 8.846], [9.998, 8.309, 0.89], [6.567, 2.473, 2.11], [10.223, 2.755, 5.436], [0.053, 6.001, 2.126], [0.062, 0.15, 10.607], [4.07, 9.797, 2.482], [4.381, 5.016, 8.037], [9.013, 2.162, 0.821], [3.649, 0.922, 8.457], [8.538, 8.061, 6.617], [0.584, 3.196, 2.743], [6.565, 0.11, 3.648], [10.626, 7.255, 4.898], [9.018, 4.842, 10.578], [4.201, 7.399, 0.49]]}}, "structure_relaxed_by_dft": {"cubic_cell_side_angstrom": 10.796, "positions_angstrom": {"Al": [[3.953, 4.204, 5.066], [2.554, 1.546, 1.253], [2.469, 4.785, 0.845], [2.062, 6.454, 9.301], [3.334, 8.663, 8.253], [7.188, 6.477, 8.801], [7.227, 6.947, 1.116], [2.343, 9.247, 5.165], [6.653, 5.475, 6.591], [2.253, 6.483, 6.272], [8.681, 3.574, 8.037]], "O": [[0.528, 6.411, 6.175], [3.319, 9.321, 3.786], [7.707, 1.961, 7.896], [5.201, 1.134, 7.761], [9.74, 8.391, 7.615], [3.477, 7.503, 9.752], [2.946, 10.322, 8.503], [6.921, 0.37, 5.206], [2.951, 8.166, 6.521], [9.161, 10.003, 5.806], [7.242, 9.302, 7.001], [1.757, 2.181, 2.691], [7.69, 1.485, 1.514], [1.38, 7.906, 8.574], [6.876, 10.683, 9.058], [5.664, 9.743, 2.901], [6.715, 6.036, 2.562], [5.75, 7.388, 0.386], [5.529, 3.144, 1.06], [6.162, 2.22, 9.782], [1.13, 4.679, 2.142], [1.469, 5.312, 10.358], [0.444, 7.438, 1.538], [1.352, 0.946, 0.171], [9.583, 3.461, 6.59], [7.796, 5.965, 10.423], [3.172, 3.186, 0.645], [8.192, 10.536, 3.426], [7.307, 3.686, 2.957], [9.573, 1.213, 10.436], [0.833, 1.928, 5.989], [7.684, 6.909, 7.055], [2.936, 5.54, 5.046], [5.499, 6.275, 8.14], [2.753, 1.915, 7.512], [9.692, 4.42, 9.228], [10.058, 7.849, 10.102], [10.13, 2.621, 1.802], [4.454, 4.116, 9.364], [7.077, 5.25, 4.913], [3.161, 2.606, 5.2], [9.237, 1.492, 4.88], [3.6, 6.036, 1.152], [5.083, 4.409, 3.721], [5.104, 9.07, 8.214], [0.116, 10.172, 9.169], [7.36, 4.693, 8.002], [10.407, 9.883, 0.945], [0.824, 8.522, 4.721], [2.899, 5.689, 7.854], [9.098, 7.644, 5.162], [7.257, 8.252, 9.256], [10.492, 6.22, 3.664], [9.698, 5.37, 1.172], [4.962, 4.455, 6.594], [8.57, 7.972, 1.48], [3.852, 1.519, 9.949], [10.716, 3.501, 4.163], [5.878, 1.53, 3.203], [3.726, 8.721, 1.276], [3.713, 0.434, 1.855], [8.248, 3.478, 0.228], [2.511, 0.177, 5.705]], "P": [[2.341, 1.634, 6.028], [8.468, 0.164, 4.92], [6.569, 9.259, 8.378], [6.507, 1.368, 8.593], [6.519, 4.905, 3.539]], "Si": [[4.63, 2.897, 10.489], [10.719, 8.604, 8.832], [10.007, 8.32, 0.871], [6.547, 2.49, 2.093], [10.269, 2.658, 5.445], [0.037, 6.0, 2.138], [0.038, 0.168, 10.588], [4.03, 9.784, 2.453], [4.429, 5.062, 8.06], [8.973, 2.154, 0.789], [3.651, 0.924, 8.477], [8.553, 8.301, 6.539], [0.538, 3.164, 2.718], [6.531, 0.099, 3.56], [10.663, 7.233, 4.948], [9.001, 4.845, 10.603], [4.167, 7.39, 0.5]]}}, "run_times": ["melt and quench on the learned potential PET-MAD-S 1.6 (with VASP's single points, to correct its pressure), 6 runs (96 to 102 atoms): 3,460 to 9,320 s each on 4 vCPUs (AMD EPYC, Intel Xeon).", "r²SCAN+rVV10 relaxation in VASP, 6 runs (96 to 102 atoms): 373 to 1,017 s each on 16 vCPUs (AMD EPYC).", "r²SCAN response to a field in VASP, 4 runs (96 to 102 atoms): 515 to 1,625 s each on 16 vCPUs (AMD EPYC, Intel Xeon).", "r²SCAN+rVV10 force constants in VASP, 4 runs (96 to 102 atoms): 367 to 770 s each on 16 vCPUs (AMD EPYC, Intel Xeon).", "r²SCAN+rVV10 elastic constants in VASP, 6 runs (96 to 102 atoms): 689 to 1,174 s each on 16 vCPUs (AMD EPYC, Intel Xeon).", "HSE06 levels in VASP, 4 runs (96 to 102 atoms): 126 to 177 s each on 16 vCPUs (AMD EPYC, Intel Xeon).", "r²SCAN optical spectrum in VASP, 4 runs (96 to 102 atoms): 908 to 1,026 s each on 16 vCPUs (AMD EPYC).", "r²SCAN response to a field in VASP (again, by damped steps, as the Born charges had missed their sum rule) (96 atoms): 2,091 s on 16 vCPUs (AMD EPYC)."]}